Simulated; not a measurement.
{"subject": "A step of wet etching: the Si–Si bond of SiF₃–Si(SiH₃)(GeH₃)₂, attacked in water by H₂O₂, as an oxidant, with 3 further water molecules", "context": "The cluster is a free molecule that stands for one site of SiGe, with no lattice to hold it. The etchant is met in peroxide baths. Clusters and etchants are crossed systematically, so this needn't be a workable etch, and one step's rate isn't a film's etch rate.", "cluster_smiles": "F[Si:1](F)(F)[Si:2]([SiH3])([GeH3])[GeH3]", "etchant_smiles": "[OH:3][OH:4]", "numbered_atoms": "1 is the centre, 2 leaves it, and 3 or an atom like it attacks, and parts from 4. Protons on N, O, S and halogens are free to move, so the names are of the starting forms.", "total_charge": 0, "method": {"search": "A learned potential (OrbMol-v2), with a correction for the solvent that we fitted to DFT, searched at random for the complexes, intermediates and saddles, with protons passing directly or by way of the other molecules. It kept only paths on which the named etchant breaks the named bond, though a water may bind the centre too, and which leave the cluster's other bonds whole. So an attack by another of the molecules, on another bond or on a capping group may be faster. Most of that search ran on a quicker network that we taught to copy the potential, which then refined the lowest. All structures are closed shells, so no path by way of radicals, or of the solid's own electrons and holes, was searched.", "structures_and_vibrations": "B3LYP-D4 in PySCF, in a C-PCM continuum of water with SMD's radii (but at least 2 Å for metals), then converged the lowest candidates, followed each saddle downhill to both its ends by relaxations in short steps, and gave the vibrations, by differences of its forces. Its basis is def2-SVP on H to F, and def2-TZVP on heavier atoms without the main groups' f functions, with diffuse functions on N, chalcogens and halogens. Every structure, vibration and energy here is from DFT or beyond. ", "energies": "Final energies are single points by PySCF, in the def2-TZVPD basis with density fitting, in SMD's continuum of water at 25 °C, with SMD18's radii for Br and I and at least 2 Å for each metal. Elements past Kr have def2's scalar-relativistic core potentials, and there is no other relativity, no spin–orbit coupling and no counterpoise correction. The second continuum is C-PCM, with 1.2 times the van der Waals radii (1.32 Å for H, and at least 2.4 Å for metals) and no surface tensions. The values in a vacuum are on the same structures. There most ions with two or more negative charges don't bind their last electrons, which only the basis holds in. CCSD(T) is a composite estimate of its basis limit in a vacuum, with ωB97M-V's solvation energy added: Hartree–Fock in quadruple zeta, MP2's correlation extrapolated from triple and quadruple zeta (both by PySCF), and Psi4's DLPNO-CCSD(T) less its local MP2 in triple zeta, with its normal cut-offs, but for a tight one on pairs and looser ones on triples. The bases are jun-cc-pV(n+d)Z for H, B to F and Al to Cl, cc-pwCVnZ for the d block, and aug-cc-pwCVnZ less its highest diffuse shell for the heavier p block, with core potentials from Cu on. The d block's outer cores and the heavier p block's d shells are correlated, and other cores are frozen. On 14 small reactions of ours, the local approximation was 0.014 eV (0.6% of their mean size) from canonical CCSD(T) on average, and at most 0.04 eV (3%), and bound every complex a little too weakly.", "charges_and_bond_orders": "Charges, Wiberg's bond orders (both in intrinsic atomic orbitals) and frontier levels are ωB97M-V's in SMD. Atoms are numbered by their lines in that point's own structure, and angles are in degrees.", "free_energies": "A free energy adds to each method's energy the zero-point and thermal terms of a rigid rotor and harmonic oscillator, with Grimme's free-rotor entropy for soft modes, at 1 mol/L. Each state is the lowest arrangement that was found for it, with no symmetry number or entropy of conformers, so values are for one bond. Changes of conformer and of hydrogen bonds, the moves of protons away from an intermediate's centre or within the reactants' and products' complexes, and a metal's uptake of water are all taken to be fast.", "barriers_and_rates": "The barrier is the largest rise in free energy along the path, from the separate reactants, their complex, or any intermediate that is reached before that rise's top. B3LYP-D4, with estimated thermal terms, judges which minima off the path are so reached. But where such a minimum seemed deep enough to raise the barrier, and its way in lay within about 30 kJ/mol of that top, ωB97M-V at 25 °C settles it for all methods. Every method's barrier is along the path that is lowest by ωB97M-V, which needn't be its own lowest. Rates are Eyring's, with no tunnelling or recrossing. The continuum is that of pure water at 25 °C at every temperature, which is a rough stand-in for a hot or concentrated bath, and its own entropy is counted in the energy. Bringing molecules together costs a gas's entropy here, so a barrier from the separate reactants probably grows too fast with temperature, by roughly 15 kJ/mol in 100 K, and these rates give no reliable activation energy."}, "known_errors": "These calculations missed their check against measurements, in every method. On 31 measured rates of molecules in water, ωB97M-V's barriers are 13 kJ/mol (17%) off on average, which is over a hundredfold in rate. It orders 49 of 53 clearly different pairs of molecules' rates rightly, but its differences are about as far off as the measured ones are large. Against 19 etch rates of Si, Ge and their compounds, each taken as one site's barrier, it's 27 kJ/mol (30%) off, and orders only 16 of 21 clear pairs rightly, so it doesn't predict selectivities. Its 22 activation energies are 30 kJ/mol (51%) too low on average. No molecule tested an oxidation, fluoride's attack on Si, or any bond of Si or Ge but Si–O, and nothing tested HfO₂, ZrO₂, a low-k film or any III–V compound but AlN. For Si–Si and Si–H bonds, ωB97M-V's barriers are 4 kJ/mol (5%) off on average against five etch rates of silicon, in baths with no oxidant. In our oxidations by peroxides, ωB97M-V is on average 14 kJ/mol (about 12% of the barrier) above CCSD(T) at 100 highest saddles whose O–O is over 1.7 Å, by up to 49, but on average level with it at 292 shorter ones. So a barrier with a long O–O is probably too high, and its choice between two mechanisms with unlike O–O lengths is unreliable. The products' complex is the lowest oxidised form that was found, which may lie further steps beyond the last saddle. In our own tests, three new searches in place of the one, with an earlier and less thorough way of following them up, moved 102 barriers by 4 kJ/mol (6%) on average, 13 of them by over 10, and by at most 26. Converging and vibrating the structures again in a triple-zeta basis on every atom moved 21 smaller cases' barriers by 1.2 kJ/mol (1.4%) on average, and by at most 4. The forces leave out the grid's response. Adding it, on a finer grid, moved 34 structures' free energies by 0.3 kJ/mol on average (0.4% of a typical barrier), and by at most 3.", "separate_reactants": {"about": "The zero of every level is the cluster alone at 1 mol/L, and the etchant together with its waters at 1 mol/L, each in the continuum.", "cluster": {"centre": "Si2", "centre's_charge": 1.71, "centre's_neighbours": [{"atoms": "Si2–Si5", "group": "Si(Ge)(Ge)(Si), which leaves", "length_ang": 2.312, "bond_order": 0.93, "charge": -0.2}, {"atoms": "Si2–F1", "group": "F", "length_ang": 1.607, "bond_order": 0.65, "charge": -0.57, "hydrogen_bonds_accepted": 0, "angle_from_the_leaving_atom": 114}, {"atoms": "Si2–F3", "group": "F", "length_ang": 1.607, "bond_order": 0.65, "charge": -0.58, "hydrogen_bonds_accepted": 0, "angle_from_the_leaving_atom": 114}, {"atoms": "Si2–F4", "group": "F", "length_ang": 1.607, "bond_order": 0.65, "charge": -0.58, "hydrogen_bonds_accepted": 0, "angle_from_the_leaving_atom": 114}], "highest_filled_eV": -9.778, "lowest_empty_eV": 0.845, "imaginary_modes_counted_as_real_per_cm": ["30i"]}, "etchant_with_its_waters": {"molecules": "H₂O₂ + 3 H₂O", "highest_filled_eV": -10.452}}, "mechanism": "oxidation in several steps", "lowest_path_found": [{"point": "the reactants' complex", "molecules": "Ge₂Si₃H₉F₃ + H₂O₂ + 3 H₂O", "free_energy_at_25_C_kJ_per_mol": {"ωB97M-V": 28.4, "PBE0-D3(BJ)": 34.9, "r²SCAN-D4": 30.0, "LC-ωPBE-D3(BJ)": 33.0, "ωB97M-V in C-PCM": 31.0}, "energy_without_thermal_terms_by_ωB97M-V_kJ_per_mol": -30.9, "centre": "Si2", "centre's_charge": 1.69, "centre's_neighbours": [{"atoms": "Si2–Si5", "group": "Si(Ge)(Ge)(Si), which leaves", "length_ang": 2.318, "bond_order": 0.92, "charge": -0.17}, {"atoms": "Si2–F1", "group": "F", "length_ang": 1.61, "bond_order": 0.64, "charge": -0.58, "hydrogen_bonds_accepted": 0, "angle_from_the_leaving_atom": 118}, {"atoms": "Si2–F3", "group": "F", "length_ang": 1.608, "bond_order": 0.64, "charge": -0.57, "hydrogen_bonds_accepted": 0, "angle_from_the_leaving_atom": 119}, {"atoms": "Si2–F4", "group": "F", "length_ang": 1.626, "bond_order": 0.61, "charge": -0.59, "hydrogen_bonds_accepted": 0, "angle_from_the_leaving_atom": 107}]}, {"point": "saddle 1", "what": "Between the two ends of its descents, Si2–O10 forms and H24 moves from O10 to O11.", "unstable_mode_per_cm": "425i", "that_mode_mostly_changes": ["O11–H24", "O10–H24"], "free_energy_at_25_C_kJ_per_mol": {"ωB97M-V": 36.7, "PBE0-D3(BJ)": 37.2, "r²SCAN-D4": 26.3, "LC-ωPBE-D3(BJ)": 34.9, "ωB97M-V in C-PCM": 39.0}, "energy_without_thermal_terms_by_ωB97M-V_kJ_per_mol": -19.6, "centre": "Si2", "centre's_charge": 1.67, "centre's_neighbours": [{"atoms": "Si2–Si5", "group": "Si(Ge)(Ge)(Si), which leaves", "length_ang": 2.34, "bond_order": 0.89, "charge": -0.18}, {"atoms": "Si2–F1", "group": "F", "length_ang": 1.678, "bond_order": 0.54, "charge": -0.62, "hydrogen_bonds_accepted": 0, "angle_from_the_leaving_atom": 95}, {"atoms": "Si2–F3", "group": "F", "length_ang": 1.633, "bond_order": 0.61, "charge": -0.59, "hydrogen_bonds_accepted": 0, "angle_from_the_leaving_atom": 121}, {"atoms": "Si2–F4", "group": "F", "length_ang": 1.634, "bond_order": 0.6, "charge": -0.59, "hydrogen_bonds_accepted": 0, "angle_from_the_leaving_atom": 125}, {"atoms": "Si2–O10", "group": "OH(O)", "length_ang": 1.963, "bond_order": 0.37, "charge": -0.42, "hydrogen_bonds_accepted": 0, "angle_from_the_leaving_atom": 91}], "other_changing_bonds": [{"atoms": "O10–H24", "length_ang": 1.199, "bond_order": 0.42}, {"atoms": "O11–H24", "length_ang": 1.215, "bond_order": 0.41}]}, {"point": "intermediate 1", "what": "an adduct", "molecules": "Ge₂Si₃H₁₀O₂F₃⁻ + H₃O⁺ + 2 H₂O", "free_energy_at_25_C_kJ_per_mol": {"ωB97M-V": 31.5, "PBE0-D3(BJ)": 31.5, "r²SCAN-D4": 19.2, "LC-ωPBE-D3(BJ)": 32.7, "ωB97M-V in C-PCM": 46.3}, "energy_without_thermal_terms_by_ωB97M-V_kJ_per_mol": -32.6, "centre": "Si2", "centre's_charge": 1.68, "centre's_neighbours": [{"atoms": "Si2–Si5", "group": "Si(Ge)(Ge)(Si), which leaves", "length_ang": 2.358, "bond_order": 0.83, "charge": -0.19}, {"atoms": "Si2–F1", "group": "F", "length_ang": 1.657, "bond_order": 0.57, "charge": -0.58, "hydrogen_bonds_accepted": 1, "angle_from_the_leaving_atom": 126}, {"atoms": "Si2–F3", "group": "F", "length_ang": 1.699, "bond_order": 0.51, "charge": -0.64, "hydrogen_bonds_accepted": 0, "angle_from_the_leaving_atom": 90}, {"atoms": "Si2–F4", "group": "F", "length_ang": 1.638, "bond_order": 0.6, "charge": -0.6, "hydrogen_bonds_accepted": 0, "angle_from_the_leaving_atom": 124}, {"atoms": "Si2–O10", "group": "O(O)", "length_ang": 1.801, "bond_order": 0.52, "charge": -0.53, "hydrogen_bonds_accepted": 1, "angle_from_the_leaving_atom": 86}]}, {"point": "saddle 2", "what": "Between the two ends of its descents, Si2–O10 forms, Si5–O9 forms, Si2–Si5 breaks, O9–O10 breaks and H25 moves from O11 to O10.", "unstable_mode_per_cm": "479i", "that_mode_mostly_changes": ["O9–O10", "Si5–O9"], "free_energy_at_25_C_kJ_per_mol": {"ωB97M-V": 65.1, "PBE0-D3(BJ)": 47.3, "r²SCAN-D4": 10.4, "LC-ωPBE-D3(BJ)": 85.3, "ωB97M-V in C-PCM": 76.3}, "energy_without_thermal_terms_by_ωB97M-V_kJ_per_mol": 3.6, "centre": "Si2", "centre's_charge": 1.78, "centre's_neighbours": [{"atoms": "Si2–Si5", "group": "Si(Ge)(Ge)(Si), which leaves", "length_ang": 2.453, "bond_order": 0.62, "charge": -0.11}, {"atoms": "Si2–F1", "group": "F", "length_ang": 1.63, "bond_order": 0.61, "charge": -0.59, "hydrogen_bonds_accepted": 0, "angle_from_the_leaving_atom": 128}, {"atoms": "Si2–F3", "group": "F", "length_ang": 1.645, "bond_order": 0.58, "charge": -0.58, "hydrogen_bonds_accepted": 1, "angle_from_the_leaving_atom": 126}, {"atoms": "Si2–F4", "group": "F", "length_ang": 1.668, "bond_order": 0.53, "charge": -0.61, "hydrogen_bonds_accepted": 0, "angle_from_the_leaving_atom": 90}, {"atoms": "Si2–O9", "group": "O(O)", "length_ang": 1.692, "bond_order": 0.66, "charge": -0.59, "hydrogen_bonds_accepted": 0, "angle_from_the_leaving_atom": 70}, {"atoms": "Si2–O10", "group": "OH(O)", "length_ang": 2.872, "bond_order": 0.06, "charge": -0.52, "hydrogen_bonds_accepted": 1, "angle_from_the_leaving_atom": 101}], "other_changing_bonds": [{"atoms": "Si5–O9", "length_ang": 2.46, "bond_order": 0.2}, {"atoms": "O9–O10", "length_ang": 1.677, "bond_order": 0.72}, {"atoms": "O10–H25", "length_ang": 1.476, "bond_order": 0.21}, {"atoms": "O11–H25", "length_ang": 1.046, "bond_order": 0.62}]}, {"point": "the products' complex", "molecules": "Ge₂Si₃H₁₀O₂F₃⁻ + H₃O⁺ + 2 H₂O", "free_energy_at_25_C_kJ_per_mol": {"ωB97M-V": -489.6, "PBE0-D3(BJ)": -468.7, "r²SCAN-D4": -491.0, "LC-ωPBE-D3(BJ)": -484.7, "ωB97M-V in C-PCM": -478.0}, "energy_without_thermal_terms_by_ωB97M-V_kJ_per_mol": -561.1, "centre": "Si2", "centre's_charge": 1.99, "centre's_neighbours": [{"atoms": "Si2–Si5", "group": "Si(Ge)(Ge)(O)(Si), which leaves", "length_ang": 3.071, "bond_order": 0, "charge": 0.59}, {"atoms": "Si2–F1", "group": "F", "length_ang": 1.638, "bond_order": 0.6, "charge": -0.6, "hydrogen_bonds_accepted": 0}, {"atoms": "Si2–F3", "group": "F", "length_ang": 1.72, "bond_order": 0.47, "charge": -0.62, "hydrogen_bonds_accepted": 1}, {"atoms": "Si2–F4", "group": "F", "length_ang": 1.709, "bond_order": 0.5, "charge": -0.64, "hydrogen_bonds_accepted": 0}, {"atoms": "Si2–O9", "group": "OH", "length_ang": 1.677, "bond_order": 0.68, "charge": -0.88, "hydrogen_bonds_accepted": 1}, {"atoms": "Si2–O13", "group": "O(Si)", "length_ang": 1.652, "bond_order": 0.69, "charge": -1.0, "hydrogen_bonds_accepted": 0}]}], "barrier": {"at_25_C_kJ_per_mol": {"ωB97M-V": 65.1, "PBE0-D3(BJ)": 47.3, "r²SCAN-D4": 30.0, "LC-ωPBE-D3(BJ)": 85.3, "ωB97M-V in C-PCM": 76.3}, "range_over_the_methods_kJ_per_mol": 55.3, "that_range_as_percent_of_ωB97M-V's_barrier": 85, "by_ωB97M-V_it_runs": "from the separate reactants to saddle 2", "its_parts_by_ωB97M-V_kJ_per_mol": {"energy_in_a_vacuum": -6.0, "the_continuum": 9.7, "zero_point_energy": 1.9, "thermal_enthalpy": -3.0, "minus_T_times_entropy": 62.6}, "the_same_rise_by_the_structures'_B3LYP-D4_kJ_per_mol": 49.8}, "rates": [{"celsius": 25, "barrier_by_ωB97M-V_kJ_per_mol": 65.1, "log10_of_the_rate_per_second_with_1_mol_per_L_of_etchant": {"ωB97M-V": 1.4, "PBE0-D3(BJ)": 4.5, "r²SCAN-D4": 7.5, "LC-ωPBE-D3(BJ)": -2.2, "ωB97M-V in C-PCM": -0.6}, "log10_of_the_dilute_rate_constant_from_the_separate_reactants_by_ωB97M-V_L_per_mol_s": 1.4}, {"celsius": 80, "barrier_by_ωB97M-V_kJ_per_mol": 76.6, "log10_of_the_rate_per_second_with_1_mol_per_L_of_etchant": {"ωB97M-V": 1.5, "PBE0-D3(BJ)": 4.2, "r²SCAN-D4": 7.0, "LC-ωPBE-D3(BJ)": -1.5, "ωB97M-V in C-PCM": -0.1}}], "other_minima": [{"point": "intermediate 2", "what": "an adduct", "molecules": "Ge₂Si₃H₁₁OF₃ + H₂O₂ + 2 H₂O", "free_energy_at_25_C_kJ_per_mol": {"ωB97M-V": 24.1, "PBE0-D3(BJ)": 24.3, "r²SCAN-D4": 18.3, "LC-ωPBE-D3(BJ)": 21.4, "ωB97M-V in C-PCM": 30.8}, "energy_without_thermal_terms_by_ωB97M-V_kJ_per_mol": -34.4, "centre": "Si2", "centre's_charge": 1.69, "centre's_neighbours": [{"atoms": "Si2–Si5", "group": "Si(Ge)(Ge)(Si), which leaves", "length_ang": 2.339, "bond_order": 0.87, "charge": -0.19}, {"atoms": "Si2–F1", "group": "F", "length_ang": 1.639, "bond_order": 0.61, "charge": -0.59, "hydrogen_bonds_accepted": 0, "angle_from_the_leaving_atom": 123}, {"atoms": "Si2–F3", "group": "F", "length_ang": 1.698, "bond_order": 0.51, "charge": -0.64, "hydrogen_bonds_accepted": 0, "angle_from_the_leaving_atom": 94}, {"atoms": "Si2–F4", "group": "F", "length_ang": 1.735, "bond_order": 0.46, "charge": -0.62, "hydrogen_bonds_accepted": 1, "angle_from_the_leaving_atom": 92}, {"atoms": "Si2–O12", "group": "OH₂", "length_ang": 1.731, "bond_order": 0.57, "charge": -0.72, "hydrogen_bonds_accepted": 0, "angle_from_the_leaving_atom": 123}]}, {"point": "intermediate 3", "what": "an adduct", "molecules": "Ge₂Si₃H₁₀OF₃⁻ + H₂O₂ + H₃O⁺ + H₂O", "free_energy_at_25_C_kJ_per_mol": {"ωB97M-V": 26.9, "PBE0-D3(BJ)": 25.9, "r²SCAN-D4": 21.6, "LC-ωPBE-D3(BJ)": 23.8, "ωB97M-V in C-PCM": 45.6}, "energy_without_thermal_terms_by_ωB97M-V_kJ_per_mol": -43.1, "centre": "Si2", "centre's_charge": 1.69, "centre's_neighbours": [{"atoms": "Si2–Si5", "group": "Si(Ge)(Ge)(Si), which leaves", "length_ang": 2.344, "bond_order": 0.85, "charge": -0.19}, {"atoms": "Si2–F1", "group": "F", "length_ang": 1.644, "bond_order": 0.6, "charge": -0.6, "hydrogen_bonds_accepted": 0, "angle_from_the_leaving_atom": 122}, {"atoms": "Si2–F3", "group": "F", "length_ang": 1.719, "bond_order": 0.49, "charge": -0.65, "hydrogen_bonds_accepted": 0, "angle_from_the_leaving_atom": 91}, {"atoms": "Si2–F4", "group": "F", "length_ang": 1.745, "bond_order": 0.45, "charge": -0.62, "hydrogen_bonds_accepted": 1, "angle_from_the_leaving_atom": 92}, {"atoms": "Si2–O12", "group": "OH", "length_ang": 1.696, "bond_order": 0.66, "charge": -0.85, "hydrogen_bonds_accepted": 1, "angle_from_the_leaving_atom": 123}]}], "ways_into_side_wells": [{"from": "the reactants' complex", "to": "intermediate 2", "point": "saddle 3", "what": "Between the two ends of its descents, Si2–O11 forms.", "unstable_mode_per_cm": "49, which isn't imaginary", "that_mode_mostly_changes": ["Si2–O11"], "free_energy_at_25_C_kJ_per_mol": {"ωB97M-V": 40.8, "PBE0-D3(BJ)": 43.0, "r²SCAN-D4": 38.1, "LC-ωPBE-D3(BJ)": 42.4, "ωB97M-V in C-PCM": 52.6}, "energy_without_thermal_terms_by_ωB97M-V_kJ_per_mol": -29.1, "centre": "Si2", "centre's_charge": 1.67, "centre's_neighbours": [{"atoms": "Si2–Si5", "group": "Si(Ge)(Ge)(Si), which leaves", "length_ang": 2.331, "bond_order": 0.91, "charge": -0.18}, {"atoms": "Si2–F1", "group": "F", "length_ang": 1.662, "bond_order": 0.56, "charge": -0.61, "hydrogen_bonds_accepted": 0, "angle_from_the_leaving_atom": 98}, {"atoms": "Si2–F3", "group": "F", "length_ang": 1.632, "bond_order": 0.6, "charge": -0.57, "hydrogen_bonds_accepted": 1, "angle_from_the_leaving_atom": 123}, {"atoms": "Si2–F4", "group": "F", "length_ang": 1.622, "bond_order": 0.62, "charge": -0.58, "hydrogen_bonds_accepted": 0, "angle_from_the_leaving_atom": 122}, {"atoms": "Si2–O11", "group": "OH₂", "length_ang": 2.103, "bond_order": 0.29, "charge": -0.7, "hydrogen_bonds_accepted": 1, "angle_from_the_leaving_atom": 89}]}, {"from": "intermediate 2", "to": "intermediate 3", "point": "saddle 4", "what": "Between the two ends of its descents, H28 moves from O12 to O13.", "unstable_mode_per_cm": "460i", "that_mode_mostly_changes": ["O13–H28", "O12–H28"], "free_energy_at_25_C_kJ_per_mol": {"ωB97M-V": 30.2, "PBE0-D3(BJ)": 28.0, "r²SCAN-D4": 20.0, "LC-ωPBE-D3(BJ)": 27.6, "ωB97M-V in C-PCM": 44.2}, "energy_without_thermal_terms_by_ωB97M-V_kJ_per_mol": -34.8, "centre": "Si2", "centre's_charge": 1.69, "centre's_neighbours": [{"atoms": "Si2–Si5", "group": "Si(Ge)(Ge)(Si), which leaves", "length_ang": 2.339, "bond_order": 0.87, "charge": -0.19}, {"atoms": "Si2–F1", "group": "F", "length_ang": 1.7, "bond_order": 0.5, "charge": -0.65, "hydrogen_bonds_accepted": 0, "angle_from_the_leaving_atom": 93}, {"atoms": "Si2–F3", "group": "F", "length_ang": 1.748, "bond_order": 0.46, "charge": -0.62, "hydrogen_bonds_accepted": 1, "angle_from_the_leaving_atom": 91}, {"atoms": "Si2–F4", "group": "F", "length_ang": 1.638, "bond_order": 0.61, "charge": -0.59, "hydrogen_bonds_accepted": 0, "angle_from_the_leaving_atom": 123}, {"atoms": "Si2–O12", "group": "OH₂", "length_ang": 1.723, "bond_order": 0.6, "charge": -0.77, "hydrogen_bonds_accepted": 0, "angle_from_the_leaving_atom": 123}], "other_changing_bonds": [{"atoms": "O12–H28", "length_ang": 1.196, "bond_order": 0.42}, {"atoms": "O13–H28", "length_ang": 1.22, "bond_order": 0.41}]}], "net_reaction": {"about": "That bond's reaction with the neutral reagent, between separate molecules in the continuum with no explicit water, each at 1 mol/L but for water, which is pure. The path's own products may differ from these, as by taking up water. Against eight measured equilibria, ωB97M-V's net reactions are 28 kJ/mol (109%) too favourable for the four in which HF replaces a borate's OH, and 6 (47%) off on average for the rest.", "smiles": "F[Si](F)(F)[Si]([SiH3])([GeH3])[GeH3] + OO >> F[Si](F)(F)O[Si]([SiH3])([GeH3])[GeH3] + O", "free_energy_at_25_C_kJ_per_mol": {"ωB97M-V": -499.6, "PBE0-D3(BJ)": -476.7, "r²SCAN-D4": -491.9, "LC-ωPBE-D3(BJ)": -489.9, "CCSD(T)": -513.4, "ωB97M-V in C-PCM": -503.7}, "energy_without_thermal_terms_by_ωB97M-V_kJ_per_mol": -513.7}, "starts_in_the_search": 8909, "doubts": ["Some of these results are doubtful; see the notes after them."], "series": ["SiF₃ bound to a larger piece of Si or SiGe, in which what changes is the group that leaves", "SiF₃–Si(SiH₃)(GeH₃)₂ with each etchant"], "structures_ang": {"the separate cluster": ["F -1.769 -1.882 -1.899", "Si -1.074 -0.434 -1.874", "F -0.157 -0.409 -3.194", "F -2.270 0.589 -2.202", "Si 0.058 0.033 0.086", "Si 0.587 2.317 -0.001", "Ge 2.007 -1.364 0.106", "Ge -1.454 -0.488 1.874", "H 1.434 2.602 -1.187", "H 1.330 2.685 1.231", "H -0.657 3.124 -0.083", "H 2.781 -1.103 1.412", "H 2.906 -1.032 -1.099", "H 1.586 -2.843 0.046", "H -1.766 -1.995 1.861", "H -0.783 -0.113 3.208", "H -2.760 0.312 1.714"], "the reactants' complex": ["F 0.149 2.272 2.161", "Si -1.264 1.749 1.596", "F -1.904 0.785 2.712", "F -2.179 3.079 1.794", "Si -1.405 1.148 -0.638", "Si -2.628 2.853 -1.686", "Ge -2.599 -0.926 -0.767", "Ge 0.799 0.985 -1.565", "O 0.257 -0.350 1.389", "O -0.117 -1.600 1.992", "O 3.303 -1.778 -0.264", "O 2.847 -0.160 1.936", "O 0.954 -3.215 0.138", "H -1.941 4.163 -1.534", "H -2.756 2.555 -3.138", "H -3.992 2.964 -1.105", "H -3.466 -1.138 0.489", "H -3.523 -0.897 -2.002", "H -1.620 -2.104 -0.912", "H 1.850 1.558 -0.598", "H 1.134 -0.489 -1.863", "H 0.862 1.780 -2.887", "H 1.212 -0.230 1.669", "H 0.221 -2.256 1.317", "H 4.129 -2.269 -0.399", "H 3.204 -1.222 -1.055", "H 3.144 -0.752 1.206", "H 3.104 -0.614 2.753", "H 0.427 -3.141 -0.673", "H 1.799 -2.750 -0.065"], "saddle 1": ["F 2.199 2.076 -0.289", "Si 1.400 0.600 -0.280", "F 1.461 0.483 1.347", "F 2.649 -0.166 -1.004", "Si -0.514 1.384 -1.374", "Si -0.031 3.478 -2.300", "Ge -2.277 1.627 0.232", "Ge -1.195 -0.136 -3.090", "O -0.607 -1.258 0.356", "O 0.678 -1.225 -0.278", "O 1.990 -2.891 0.877", "O -0.767 -1.249 3.170", "O 1.649 -2.470 3.414", "H -1.187 3.967 -3.102", "H 1.153 3.414 -3.198", "H 0.243 4.481 -1.237", "H -1.700 1.778 1.655", "H -3.212 0.402 0.216", "H -3.126 2.882 -0.072", "H -1.674 -1.472 -2.482", "H -2.358 0.461 -3.911", "H -0.030 -0.436 -4.057", "H -1.146 -1.766 -0.277", "H 1.322 -2.064 0.288", "H 1.665 -3.784 0.676", "H 1.882 -2.751 1.881", "H -0.762 -1.216 2.191", "H -0.813 -0.322 3.450", "H 0.791 -1.969 3.433", "H 2.315 -1.857 3.763"], "intermediate 1": ["F -0.285 0.701 2.713", "Si 0.321 -0.654 1.976", "F 1.853 -0.323 2.632", "F 0.134 -1.949 2.961", "Si 1.262 -0.745 -0.184", "Si 3.326 -1.841 0.002", "Ge -0.039 -1.932 -1.800", "Ge 1.722 1.497 -0.890", "O -2.396 -1.083 2.097", "O -1.262 -0.966 1.177", "O -2.412 0.902 -0.191", "O -1.637 1.538 -2.564", "O -1.787 2.732 1.488", "H 3.881 -2.153 -1.344", "H 3.182 -3.126 0.739", "H 4.321 -1.003 0.722", "H 0.691 -1.968 -3.162", "H -1.435 -1.322 -2.029", "H -0.236 -3.394 -1.339", "H 0.514 2.428 -0.663", "H 2.083 1.542 -2.391", "H 2.915 2.068 -0.093", "H -2.584 -2.037 2.047", "H -1.905 0.120 0.220", "H -2.222 1.695 0.432", "H -0.901 2.170 -2.513", "H -1.273 0.770 -3.034", "H -2.054 1.119 -1.124", "H -1.248 2.173 2.082", "H -2.529 3.043 2.031"], "saddle 2": ["F 2.749 1.327 1.912", "Si 1.768 0.186 1.285", "F 2.733 -0.766 0.352", "F 1.893 -0.826 2.604", "Si -0.677 0.049 1.416", "Si -1.118 -0.283 3.702", "Ge -1.295 -1.952 0.257", "Ge -2.002 1.898 0.698", "O 1.072 1.091 0.035", "O 2.121 1.788 -1.073", "O 1.368 0.339 -2.992", "O 1.925 -1.998 -2.038", "O -1.219 0.500 -3.101", "H -0.680 -1.632 4.148", "H -2.578 -0.161 3.973", "H -0.416 0.733 4.531", "H -2.786 -2.287 0.485", "H -0.454 -3.144 0.761", "H -1.063 -1.821 -1.263", "H -1.911 2.132 -0.826", "H -1.522 3.194 1.387", "H -3.493 1.695 1.050", "H 2.245 -1.747 -1.151", "H 1.718 2.673 -1.093", "H 1.682 0.987 -2.232", "H 0.353 0.409 -3.048", "H 1.093 -2.473 -1.874", "H 1.578 -0.606 -2.662", "H -1.575 -0.376 -2.876", "H -1.508 1.071 -2.367"], "the products' complex": ["F -2.379 1.603 2.392", "Si -1.050 1.413 1.454", "F -1.906 2.184 0.178", "F -0.240 0.726 2.794", "Si 0.018 -1.338 0.605", "Si 2.306 -0.799 0.551", "Ge -0.476 -2.625 2.568", "Ge -0.522 -2.614 -1.348", "O 0.115 2.613 1.325", "O 0.430 1.071 -2.708", "O -2.025 0.987 -2.217", "O 1.397 2.710 -1.078", "O -0.912 0.037 0.551", "H 2.687 -0.188 -0.751", "H 3.105 -2.042 0.730", "H 2.672 0.154 1.633", "H 0.416 -2.234 3.766", "H -0.274 -4.135 2.309", "H -1.948 -2.407 2.981", "H -2.045 -2.833 -1.474", "H -0.036 -1.921 -2.641", "H 0.157 -4.000 -1.281", "H 0.857 1.726 -1.999", "H 0.801 0.180 -2.572", "H -2.083 1.412 -1.329", "H -0.608 1.017 -2.529", "H 0.932 2.696 -0.201", "H 2.326 2.508 -0.882", "H -2.530 1.557 -2.818", "H 0.816 2.543 1.991"], "intermediate 2": ["F 0.639 1.504 2.671", "Si -0.013 0.785 1.351", "F -1.281 1.913 1.327", "F 1.171 -0.476 1.490", "Si 0.663 1.279 -0.833", "Si -0.327 3.263 -1.581", "Ge -0.103 -0.496 -2.252", "Ge 3.044 1.419 -1.002", "O 2.322 -2.563 0.246", "O 1.196 -3.429 0.029", "O -3.725 -0.149 1.645", "O -1.189 -0.432 1.712", "O -0.687 -2.875 1.961", "H -1.804 3.117 -1.672", "H -0.028 4.394 -0.662", "H 0.178 3.629 -2.933", "H -1.489 -1.007 -1.804", "H -0.219 -0.017 -3.715", "H 0.874 -1.694 -2.238", "H 3.707 0.090 -0.588", "H 3.595 2.537 -0.090", "H 3.472 1.739 -2.451", "H 1.912 -1.776 0.678", "H 0.875 -3.159 -0.854", "H -4.031 0.120 0.764", "H -0.045 -3.135 1.257", "H -2.200 -0.259 1.687", "H -4.053 0.541 2.244", "H -0.970 -1.454 1.813", "H -1.483 -3.408 1.800"], "intermediate 3": ["F -0.180 0.256 3.612", "Si -0.486 0.074 2.007", "F -1.890 1.053 2.160", "F 0.899 -0.984 1.906", "Si 0.405 1.534 0.404", "Si -0.260 3.733 0.852", "Ge -0.523 0.945 -1.726", "Ge 2.783 1.431 0.183", "O 1.695 -2.305 -0.918", "O 2.437 -2.438 0.302", "O -0.801 -2.853 -0.301", "O -1.442 -1.265 1.593", "O -2.395 -2.402 -2.258", "H -1.723 3.906 0.642", "H 0.048 4.114 2.258", "H 0.443 4.695 -0.041", "H 0.155 -0.314 -2.306", "H -2.038 0.656 -1.616", "H -0.338 2.088 -2.749", "H 3.330 2.708 -0.494", "H 3.212 0.232 -0.693", "H 3.483 1.286 1.551", "H 1.885 -1.393 -1.218", "H 1.883 -1.930 0.946", "H 0.135 -2.616 -0.590", "H -1.441 -2.667 -1.083", "H -2.392 -1.071 1.553", "H -1.055 -2.227 0.475", "H -3.270 -2.800 -2.118", "H -2.560 -1.446 -2.331"], "saddle 3": ["F 0.104 -2.864 -0.743", "Si 0.223 -1.206 -0.722", "F 1.566 -1.207 0.207", "F 0.551 -1.081 -2.306", "Si -1.892 -0.720 0.126", "Si -2.998 -2.731 0.589", "Ge -3.054 0.532 -1.555", "Ge -1.705 0.629 2.096", "O 4.232 -0.316 0.713", "O 4.155 1.112 0.552", "O 0.660 0.850 -0.759", "O 3.233 1.294 -1.943", "O 1.642 1.901 1.401", "H -3.138 -3.552 -0.642", "H -4.357 -2.451 1.124", "H -2.250 -3.520 1.604", "H -3.311 -0.329 -2.808", "H -4.405 1.033 -1.010", "H -2.199 1.752 -1.961", "H -1.501 2.109 1.718", "H -0.516 0.177 2.969", "H -3.000 0.505 2.925", "H 3.296 -0.600 0.668", "H 2.584 1.649 1.252", "H 2.304 1.106 -1.696", "H 0.024 1.450 -1.184", "H 3.935 1.213 -0.422", "H 3.497 0.554 -2.511", "H 0.952 1.279 0.115", "H 1.368 1.431 2.204"], "saddle 4": ["F 1.628 0.500 -2.120", "Si 0.425 1.344 -1.264", "F -0.907 2.165 -0.483", "F 0.778 2.730 -2.063", "Si 1.366 0.796 0.806", "Si 0.518 2.162 2.506", "Ge 3.752 0.917 0.725", "Ge 0.764 -1.470 1.297", "O -3.207 0.181 -0.943", "O -3.104 0.787 0.363", "O -2.539 -2.449 -0.651", "O -0.743 0.355 -2.057", "O -0.527 -2.026 -2.357", "H 0.711 3.601 2.179", "H -0.938 1.924 2.698", "H 1.199 1.896 3.802", "H 4.367 0.696 2.124", "H 4.326 -0.160 -0.221", "H 4.223 2.296 0.215", "H 1.464 -1.962 2.583", "H 1.169 -2.416 0.146", "H -0.759 -1.601 1.515", "H -3.042 -0.782 -0.755", "H -2.304 1.350 0.254", "H -3.223 -3.112 -0.837", "H -2.204 -2.659 0.237", "H -1.683 0.433 -1.743", "H -0.563 -0.812 -2.246", "H -1.253 -2.332 -1.740", "H 0.306 -2.351 -1.974"]}, "notes_on_the_results": {"doubts": ["For saddle 3: the surface is so flat that the vibrations don't confirm it as a saddle."]}, "run_times": ["search by a learned potential (OrbMol-v2) plus a model of solvation (30 atoms): 1,098 s on 32 vCPUs (AMD EPYC).", "convergence of saddles, with the descents to their ends, by B3LYP-D4 in C-PCM water, in PySCF, 4 runs (30 atoms): 1,060 to 1,769 s each on 16 vCPUs (AMD EPYC).", "relaxation of the lowest candidates by B3LYP-D4 in C-PCM water, in PySCF, 7 runs (30 atoms): 74 to 1,117 s each on 16 vCPUs (AMD EPYC, Intel Xeon).", "vibrations by B3LYP-D4 in C-PCM water, in PySCF, 10 runs (30 atoms): 980 to 1,293 s each on 32 vCPUs (AMD EPYC).", "def2-TZVPD single points in PySCF, in four functionals in SMD water, and in ωB97M-V also in C-PCM and a vacuum, 10 runs (30 atoms): 927 to 1,397 s each on 8 vCPUs (AMD EPYC, Intel Xeon).", "search by a learned potential (OrbMol-v2) plus a model of solvation, 4 runs (13 to 18 atoms): 114 to 167 s each on 16 vCPUs (AMD EPYC).", "relaxation of the lowest candidates by B3LYP-D4 in C-PCM water, in PySCF, 2 runs (17 to 18 atoms): 269 to 632 s each on 8 vCPUs (AMD EPYC, Intel Xeon).", "vibrations by B3LYP-D4 in C-PCM water, in PySCF, 2 runs (17 to 18 atoms): 373 to 455 s each on 16 vCPUs (AMD EPYC, Intel Xeon).", "relaxation of the lowest candidates by B3LYP-D4 in C-PCM water, in PySCF, 3 runs (3 to 13 atoms): 17 to 130 s each on 4 vCPUs (AMD EPYC).", "vibrations by B3LYP-D4 in C-PCM water, in PySCF, 3 runs (3 to 13 atoms): 7 to 184 s each on 4 vCPUs (AMD EPYC, Intel Xeon).", "search by a learned potential (OrbMol-v2) plus a model of solvation, 2 runs (3 to 4 atoms): 10 to 60 s each on 4 vCPUs (AMD EPYC).", "def2-TZVPD single points in PySCF, in four functionals in SMD water, and in ωB97M-V also in C-PCM and a vacuum, 5 runs (3 to 18 atoms): 18 to 442 s each on 4 vCPUs (AMD EPYC, Intel Xeon)."]}